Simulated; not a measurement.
{"formula": "Y2MgCoO6", "space_group": "R-3", "property": "relaxed structure and formation energy", "method": {"name": "r²SCAN+U (U = 2.3 eV on Co)", "program": "dft", "known_error": "On oxides and halides with a U in our tests, it missed measured formation enthalpies by 0.03 eV per atom and volumes by 1% on average. Its competing phases and elements may have used any of our builds. Put on one zero, their energies agreed within 0.13 meV per atom in nine of ten, but about one magnetic run in fifty ended in another state."}, "notes": ["A learned potential took the relaxation's first steps, and DFT finished it. No distortion of lower symmetry was looked for, except any that an order of spins or orbitals brings, so the crystal may be unstable against one.", "The hull is built from a list of measured and predicted phases of these elements, in the same method. Most of those were relaxed by a learned potential and then loosely by DFT, which in a few left the potential's cell as it was.", "The energies of the metals with a U, and of O₂, F₂ and Cl₂, each have a shift that is fitted to measured formation enthalpies.", "Through its 9 O, Y shares faces with 1 Mg and 1 Co, edges with 6 Y, 3 Mg and 3 Co, and corners with 6 Y. Through its 6 O, Mg shares faces with 2 Y, edges with 6 Y, and corners with 6 Co. Through its 6 O, Co shares faces with 2 Y, edges with 6 Y, and corners with 6 Mg.", "The formation energy is relative to hcp Y (ferromagnetic in r²SCAN, unlike the real metal; the moments lower that metal by about 40 meV per Y atom), hcp Mg, Co's fitted energy and O₂'s fitted energy.", "Our list of phases has no other structure of this formula, so none was compared.", "Its gap is called direct or indirect in the zone of the magnetic cell, which is twice as large as the crystal's primitive cell and folds its bands.", "In our tests on oxides, the gap in r²SCAN with a U missed measured ones by 0.5 eV on average, and was about as often too wide as too narrow.", "r²SCAN+U can choose the wrong magnetic order, or give one to a crystal that really has none."], "caution": "Some of these results are doubtful; see the notes after them.", "values": {"formation_energy_eV_per_atom": -2.857, "energy_above_hull_meV_per_atom": 59, "band_gap_eV": 1.74, "gap_is_direct": true, "least_direct_gap_eV": 1.74, "density_g_per_cm3": 5.57, "volume_Å3_per_atom": 10.65, "magnetic_order": "antiferromagnetic", "kind_of_order_is_decided_in_this_method": true, "net_moment_μB_per_formula_unit": 0.0, "dimensions_of_bonding": 3, "is_polar": false, "nearest_neighbours_Å": {"Co–O": 1.86, "Mg–O": 2.02, "Y–O": 2.23}, "neighbours": {"Y": "9 O (3 at 2.23, 3 at 2.54 and 3 at 2.79 Å) [3 more O at 3.17 Å]", "Mg": "6 O at 2.02 Å [MgO₆ octahedron, angles 85 to 95°]", "Co": "6 O at 1.86 Å [CoO₆ octahedron]", "O": "1 Co at 1.86 Å, 1 Mg at 2.02 Å and 3 Y (1 at 2.23, 1 at 2.54 and 1 at 2.79 Å)"}, "shortest_distances_of_other_pairs_Å": {"Y–Co": 3.07, "Y–Mg": 3.25, "Y–Y": 3.67, "Mg–Co": 3.76}, "lowest_mixture_of_other_formulas": [{"formula": "MgCo2O4", "space_group": "Fd-3m", "share_of_atoms": 0.35, "formation_energy_eV_per_atom": -1.78, "structure_is_from": "the Materials Project"}, {"formula": "Y2O2(O2)", "space_group": "C2/m", "share_of_atoms": 0.3, "formation_energy_eV_per_atom": -3.329, "structure_is_by_analogy": true}, {"formula": "Y2O3", "space_group": "Ia-3", "share_of_atoms": 0.25, "formation_energy_eV_per_atom": -3.96, "structure_is_from": "the Materials Project"}, {"formula": "MgO", "space_group": "Fm-3m", "share_of_atoms": 0.1, "formation_energy_eV_per_atom": -3.047, "structure_is_from": "the Materials Project"}], "energy_above_that_mixture_meV_per_atom": 59}, "structure": {"cell": {"a": 5.401, "c": 12.645}, "sites": [["Y", "6c", 0, 0, 0.2568], ["Mg", "3a", 0, 0, 0], ["Co", "3b", 0, 0, 0.5], ["O", "18f", 0.02, 0.4229, 0.2499]], "relaxed_in": "r²SCAN+U (U = 2.3 eV on Co)", "before_relaxation": {"source": "a calculated one from the Alexandria database", "space_group": "R-3", "cell": {"a": 5.467, "c": 12.776}, "sites": [["Y", "6c", 0, 0, 0.2597], ["Mg", "3a", 0, 0, 0], ["Co", "3b", 0, 0, 0.5], ["O", "18f", 0.022, 0.4222, 0.2507]]}}, "notes_on_the_results": {"notes": ["The lowest orders that were compared lie within 1 meV per magnetic atom of each other, so in this method the crystal would order only below about 10 K, if at all, unless other pairs of spins couple more strongly.", "Occupations of the d shells' natural orbitals, out of 1 for each spin, with U = 2.3 eV on Co: Co, majority 1.00 × 3, 0.52 × 2 and minority 1.00 × 2, 0.42 × 2, 0.19.", "The electrons with a U may settle in several states, and this is the lowest that a search found in this cell."]}, "run_times": {"relaxation_and_ground_state": ["The learned potential PET-OMat, first guess at the structure, which DFT may not use (10 atoms): 10 s on 4 vCPUs (AMD EPYC).", "r²SCAN+U single point, 18 runs: from 6 s (10 atoms, 4×4×4 k-mesh, light settings) to 44 s (10 atoms, 98 k-points, spin-polarised) on 4 vCPUs (AMD EPYC), summing to 5.3 min.", "r²SCAN+U single point, 6 runs (spin-polarised): from 9 s (20 atoms, 81 k-points, light settings) to 26 s (20 atoms, 242 k-points) on 16 vCPUs (AMD EPYC), summing to 97 s.", "r²SCAN+U search for the lowest filling of the orbitals, 2 runs (spin-polarised, light settings): 11 s (20 atoms, 16 k-points) and 30 s (10 atoms, 3×3×3 k-mesh) on 4 vCPUs (AMD EPYC).", "r²SCAN+U relaxation, 3 runs (spin-polarised): from 9 s (10 atoms, 98 k-points, 5 steps) to 23 s (20 atoms, 81 k-points, 7 steps) on 16 vCPUs, summing to 44 s.", "r²SCAN+U single point with band energies, 2 runs (20 atoms, 242 k-points, spin-polarised): 11 s (bands at 3 k-points) and 18 s (bands at 46 k-points) on 16 vCPUs (AMD EPYC).", "Together these used 70 vCPU-minutes."]}}